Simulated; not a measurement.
{"formula": "Rb3PdH5", "space_group": "P4/mbm", "property": "band gap under pressure", "method": {"name": "r²SCAN, from cells of slightly less and more volume with the shape and atoms relaxed, at 0 K", "program": "dft", "known_error": "In our tests of r²SCAN on nine mostly stiff crystals without moments, the gap's dE/d ln V was on average 1.0 eV from the measured one and its dE/dP 7 meV per GPa, though a soft crystal's error per GPa can be many times that."}, "notes": ["The remaining notes are on the crystal's structure and ground state.", "The gap in r²SCAN is typically 20 to 30% too narrow, by our tests."], "structure": {"cell": {"a": 7.727, "c": 6.024}, "sites": [["Rb", "2a", 0, 0, 0], ["Rb", "4h", 0.1841, 0.6841, 0.5], ["Pd", "2d", 0, 0.5, 0], ["H", "2b", 0, 0, 0.5], ["H", "8k", 0.3922, 0.8922, 0.1911]], "relaxed_in": "r²SCAN", "starting_structure": "a measured one, of the deuterated compound, from the Crystallography Open Database"}, "values": {"gap_slope_with_pressure_meV_per_GPa": -83.1, "gap_slope_with_log_volume_eV": 1.33, "least_direct_gap_slope_with_log_volume_eV": 1.33, "hydrostatic_bulk_modulus_GPa": 16.0}, "ground_state": {"method": "r²SCAN", "program": "dft", "energy_above_hull_meV_per_atom": 0, "band_gap_eV": 3.07, "magnetic_order": "none"}, "notes_on_the_results": {"notes": ["With 2% less and more volume (steps of 0.02 in ln V), and the shape and atoms relaxed, the pressure changes by +0.33 and −0.31 GPa, which is a bulk modulus of 16.0 GPa. Each 1% of volume changes a by 0.39% and c by 0.22%.", "The r²SCAN gap changes by −27 meV when squeezed and by +26 meV when stretched, so dE/d ln V is 1.33 eV and dE/dP is −83.1 meV per GPa.", "The gap stays direct, so the least direct gap has nearly the same slope."]}, "run_times": {"this_property": ["r²SCAN relaxation in a fixed cell, 5 runs (18 atoms, 108 k-points): from 6 s (1 step) to 12 s (3 steps) on 16 vCPUs (AMD EPYC), summing to 49 s.", "r²SCAN single point with band energies, 3 runs (18 atoms, bands at 22 k-points): from 11 s (24 k-points) to 13 s (36 k-points) on 4 vCPUs (AMD EPYC), summing to 36 s.", "Together these used 15 vCPU-minutes."]}}